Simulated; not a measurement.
{"formula": "C10H7Br3N2O", "space_group": "P-1", "property": "refractive index and optical absorption", "method": {"name": "r²SCAN+rVV10 by independent particles, moved to HSE06's gap, without excitons, local fields, phonons or spin–orbit coupling", "program": "dft", "known_error": "In our tests on three crystals of molecules or rare-gas atoms the refractive index was 6 to 9% too high, partly because their relaxed cells are denser than the measured ones."}, "notes": ["Local fields, which are strong in a molecule or a molecular ion, would lower the index most along its bonds, and can halve the birefringence, though they hardly changed a carbonate's.", "The onsets rest on HSE06's gap, which is too narrow in such crystals, and leave out excitons, which lower a real edge and so take back much of that error, or reverse it. In our two tests, that gap lay 0.3 and 0.4 eV above the measured edge of absorption.", "Coordinates of k are in the reciprocal axes of the conventional cell.", "The remaining notes are on the crystal's structure and ground state.", "In a crystal of molecules, the gap in r²SCAN+rVV10 was typically 35 to 45% narrower than by G₀W₀ in our tests."], "values": {"refractive_index_at_long_wavelengths": 1.96, "electronic_permittivity": 3.82, "refractive_index_at_589_nm": 2.07, "refractive_index_at_589_nm_by_polarisation": {"at 19° from a": 1.73, "at 36° from b": 2.1, "at 48° from c": 2.33}, "birefringence_at_long_wavelengths": 0.466, "birefringence_at_589_nm": 0.597, "abbe_number": 9.3, "onset_of_direct_absorption_at_1_per_μm_eV": 3.15, "onset_above_band_gap_eV": 0.03, "onset_of_direct_absorption_at_10_per_μm_eV": 3.27, "direct_absorption_at_589_nm_per_μm": 0, "efficiency_of_an_ideal_solar_cell_0.5_μm_thick_by_direct_absorption_percent": 3.1}, "structure": {"cell": {"a": 7.353, "b": 7.694, "c": 10.259, "alpha": 100.14, "beta": 92.89, "gamma": 95.28}, "sites": [["C", "2i", 0.0332, 0.1695, 0.3677], ["C", "2i", 0.0704, 0.5166, 0.2623], ["C", "2i", 0.1054, 0.1838, 0.2365], ["C", "2i", 0.1217, 0.3478, 0.1908], ["C", "2i", 0.2175, 0.0396, 0.0489], ["C", "2i", 0.2403, 0.197, 0.9958], ["C", "2i", 0.2683, 0.8818, 0.9741], ["C", "2i", 0.3148, 0.2002, 0.8734], ["C", "2i", 0.3379, 0.8873, 0.8532], ["C", "2i", 0.3635, 0.0449, 0.8018], ["H", "2i", 0.0098, 0.9685, 0.6295], ["H", "2i", 0.0201, 0.4994, 0.6598], ["H", "2i", 0.015, 0.5957, 0.1949], ["H", "2i", 0.074, 0.7465, 0.6025], ["H", "2i", 0.2519, 0.7615, 0.0151], ["H", "2i", 0.3352, 0.3249, 0.8385], ["H", "2i", 0.4235, 0.0434, 0.7075], ["O", "2i", 0.2096, 0.4952, 0.0254], ["N", "2i", 0.15, 0.034, 0.1686], ["N", "2i", 0.1895, 0.3523, 0.0702], ["Br", "2i", 0.2324, 0.2416, 0.5095], ["Br", "2i", 0.2882, 0.671, 0.3564], ["Br", "2i", 0.4051, 0.6764, 0.7499]], "relaxed_in": "r²SCAN+rVV10", "starting_structure": "a measured one from the Crystallography Open Database"}, "ground_state": {"method": "r²SCAN+rVV10", "program": "dft", "energy_above_hull_meV_per_atom": 366, "magnetic_order": "none"}, "notes_on_the_results": {"notes": ["Every transition is moved up by 0.67 eV, which makes the least direct gap 3.13 eV, as in HSE06. That is also its band gap, to within 0.02 eV.", "The transition across r²SCAN+rVV10's least direct gap, at the zone-boundary point k = (0.5, 0, 0), is forbidden or nearly so: its Kane energy 2|p|²/m is under 0.01 eV. The first transition at that point whose mean Kane energy is 1 eV or more lies 0.84 eV higher.", "Some polarisation reaches 1 per μm at 3.13 eV, and at 3.76 eV all of them do, a spread of 0.63 eV. The first polarisation lies nearly perpendicular to the ab plane and the last at 21° from a, 72° apart.", "Up to 10 eV, the mean ε₂, smoothed by 0.1 eV, has 6 peaks, of which the lowest in energy and the most prominent are 2.9 at 3.4 eV, 5.0 at 4.0 eV, 1.9 at 7.3 eV and 2.9 at 9.4 eV.", "Sunlight (AM1.5G) offers 1.3 mA/cm² above the band gap of 3.12 eV, of which a film 500 nm thick on a mirror, with no reflection at its front, absorbs 1.2. With only the radiative loss of a perfect absorber with that gap, a film's efficiency would be 3.1%."]}, "run_times": {"this_property": ["HSE06 single point with band energies (46 atoms, 18 k-points, bands at 8 k-points): 45 s on 32 vCPUs (Intel Xeon).", "r²SCAN+rVV10 single point with independent-particle optics (46 atoms, 36 k-points, 18-point k-mesh for the optics, 211 bands, k·p interpolation between the k-points): 58 s on 16 vCPUs (Intel Xeon).", "r²SCAN+rVV10 single point with independent-particle optics (46 atoms, 36 k-points, 1 k-point for the optics, 63 empty bands): 49 s on 16 vCPUs (Intel Xeon).", "Together these used 53 vCPU-minutes."]}}